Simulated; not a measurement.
{"formula": "Sr2NdBiO6", "space_group": "P2_1/c", "property": "lattice thermal conductivity", "of": {"temperature_K": 600}, "method": {"name": "the phonons' Boltzmann equation with three-phonon, four-phonon and isotope scattering, and wave-like tunnelling between branches, on forces from r²SCAN", "program": "Our DFT code, phono3py 4.13 and FourPhonon 1.3, with our own scripts for the force constants", "known_error": "In our tests near 300 K, some in PBEsol, crystals that were too anharmonic for this method or had imaginary modes came out at 0.3 to 4 times the measured value."}, "notes": ["Wavevectors q are in the reciprocal axes of the conventional cell.", "The vibrations are calculated without spin–orbit coupling, which can shift them with such heavy atoms.", "Our tests of these vibrations against measurement had no crystal with a partly filled 4f shell in the core.", "The remaining notes are on the crystal's structure and ground state.", "Nd is calculated as trivalent, with its 4f electrons held in the core, so their moment and levels are left out. Its PAW file is pslibrary's, regenerated with an added f projector that was set by agreement with VASP.", "The gap in r²SCAN is usually too narrow, but the 4f levels that are left out, above all Pr's and Tb's, can really lie inside a wide gap, and make the real one narrower still.", "The ground state's values with spin–orbit coupling are our DFT code's without it, plus the changes that VASP finds in r²SCAN, since our DFT code can't add it with our PAW files that hold 4f electrons in the core."], "caution": "Some of these results are doubtful; see the notes after them.", "structure": {"cell": {"a": 5.962, "b": 6.133, "c": 10.38, "beta": 124.77}, "sites": [["Sr", "4e", 0.263, 0.048, 0.7495], ["Nd", "2a", 0, 0, 0], ["Bi", "2d", 0.5, 0, 0.5], ["O", "4e", 0.1618, 0.0416, 0.2649], ["O", "4e", 0.2677, 0.6911, 0.0518], ["O", "4e", 0.3722, 0.217, 0.0583]], "relaxed_in": "r²SCAN", "starting_structure": "a measured one from the Crystallography Open Database"}, "values": {"conductivity_W_per_m_K": null}, "ground_state": {"method": "r²SCAN", "program": "our DFT code", "energy_above_hull_meV_per_atom": 0, "magnetic_order_without_4f_moments": "none"}, "notes_on_the_results": {"notes": ["The conductivity isn't settled, since at 600 K the calculated widths of its phonons are on average 8.6% of their frequencies, and we trust this perturbation theory only up to 8%. The fitted force constants give no imaginary phonon.", "The solution itself came to 1.44 W/(m K), as a mean over directions. That and the figures below may be far off, and count as no values. In our tests, crystals that were too anharmonic mostly came out at 0.4 to 0.9 times their measured conductivities, but CuI at 4 times. The force constants were fitted to the forces in 70 randomly displaced supercells, with Born charges found by perturbation theory in our DFT code with r²SCAN.", "By direction, the solution came to 1.44 W/(m K) along a, 1.40 along b and 1.40 along c, and its principal values are 1.39, 1.40 and 1.54. The lowest lies 18° from c.", "The heat capacity is 2.53 MJ/(m³ K). In displacements as large as classical thermal motion's, the cubic forces are 23% of the harmonic ones. The strongest bonds set that figure, which says little of a loosely held atom. Over all the modes, most of which carry little heat, the phonons' widths are on average 8.6% of their frequencies. Four-phonon collisions make 23% of the scattering of those that carry the heat.", "Half of the heat is carried by phonons below 47 cm⁻¹, and nine tenths below 204, in a spectrum that reaches 642 and whose widest gap runs from 410 to 461. Half is carried by free paths of over 12 nm, in modes that hold 0.39% of the heat capacity. Half is carried by phonons that are faster than 2.7 km/s, and half by those that live longer than 3.8 ps. These medians follow whichever modes still carry the heat, so more scattering can raise them.", "By frequency, in steps of 50 cm⁻¹ from zero, the shares of the heat are 52, 26, 9, 3, 2, 1, 2 and 1%, with 4% above 400. By branch, counted from the lowest at each wavevector, the first 6 carry 22, 22, 26, 3, 1 and 1%, and the other 54 together 25%.", "These are the 8 modes with the largest shares of the heat on this mesh of 315 wavevectors, each with its number of equivalent wavevectors, its frequency, speed and lifetime, and their joint share: branch 3 at q = (0, 0, 1/5), ×2, 44 cm⁻¹, 5.4 km/s, 8.6 ps, 4.2%; branch 3 at q = (1/9, 0, 0), ×2, 39 cm⁻¹, 5.0 km/s, 9.2 ps, 3.9%; branch 3 at q = (0, 1/7, 0), ×2, 43 cm⁻¹, 5.3 km/s, 5.8 ps, 3.2%; branch 3 at q = (1/9, 1/7, −1/5), ×4, 57 cm⁻¹, 5.0 km/s, 4.1 ps, 3.2%; branch 3 at q = (0, 1/7, 1/5), ×4, 59 cm⁻¹, 5.1 km/s, 4.0 ps, 3.1%; branch 3 at q = (1/9, 0, −1/5), ×2, 38 cm⁻¹, 5.2 km/s, 7.2 ps, 3.0%; branch 1 at q = (0, 1/7, 0), ×2, 23 cm⁻¹, 2.8 km/s, 16 ps, 2.5%; branch 2 at q = (0, 1/7, 0), ×2, 25 cm⁻¹, 3.2 km/s, 12 ps, 2.3%. The modes nearest Γ also stand for the longer waves that the mesh misses, so their shares, and those of the lowest frequencies, depend on the mesh. The four-phonon rates are sampled at random, so the lifetime and share of a mode that is scattered mostly that way can be far off.", "It would be 21% higher without four-phonon scattering, the same with one isotope of each element, and the same by relaxation times, which treat every collision as resisting the flow. Tunnelling between modes gives 39% of it, or 0.57 W/(m K), which is left out of the shares of the heat above. Our own correction for the longest sound waves, which phono3py's mesh samples poorly, gives 12% of the conductivity. In grains of 100 nm, whose walls scatter every phonon, it is 1.30 W/(m K), or 90% as much. That includes 0.57 W/(m K) of tunnelling, which was calculated again with the walls' scattering added to the modes' widths. Of the heat in those grains, tunnelling aside, half is carried below 57 cm⁻¹ and nine tenths below 254, and the lowest three branches carry 64%. With tunnelling, the conductivity within such a grain is 1.31 W/(m K) along a, 1.26 along b and 1.26 along c. Tunnelling isn't calculated again for the mean values without four-phonon scattering and with one isotope of each element, but is held at 0.57 W/(m K).", "By the fitted force constants, the lowest optical mode at Γ is 72 cm⁻¹, with 36% of its kinetic energy on Bi, 24% on Sr, 20% on Nd and 19% on O; and the lowest mode of the waves that double the cell, at q = (0, 0, 1/2), is 48 cm⁻¹, moving the atoms mostly along a, with 28% of its kinetic energy on Sr, 28% on Bi, 27% on Nd and 17% on O. A mode can be low because its atoms are heavy, so these shares needn't show which atom is held most loosely.", "At 600 K its phonons are strongly damped. Heat then also shifts their frequencies, which is left out, and can change the value by a third or more. The 4f levels of Nd, which scatter phonons and hold heat in a real crystal, are left out.", "A separate calculation of its harmonic spectrum, by frozen waves, found no imaginary mode at its own wavevectors.", "The remaining notes are on the crystal's structure and ground state.", "Learned potentials relaxed some other structures of this formula and put them higher, and DFT didn't calculate them, so one may still be lower."]}, "run_times": {"this_property": ["Drawing of randomly displaced supercells: 3 s on 4 vCPUs (AMD EPYC).", "Our DFT code, r²SCAN single point, 52 runs: from 11 s (100 atoms, 2 k-points) to 30 s (100 atoms, 4 k-points) on 16 vCPUs, summing to 14 min.", "Our DFT code, r²SCAN single point, 22 runs: from 24 s (60 atoms, 4 k-points) to 30 s (80 atoms, 2 k-points) on 4 vCPUs (AMD EPYC), summing to 9.8 min.", "Our DFT code, r²SCAN DFPT permittivity and Born charges with their ground state (20 atoms, 60 k-points, 144-point k-mesh for the field's response in a reduced basis): 4.2 min on 16 vCPUs (AMD EPYC).", "phono3py and FourPhonon, phonon Boltzmann transport with three-phonon scattering and randomly sampled four-phonon processes, after a fit of force constants to given forces (20 atoms, 315 three-phonon q-points): 7.5 min on 16 vCPUs (AMD EPYC).", "Together these used 7.5 vCPU-hours."]}}